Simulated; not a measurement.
{"step": "CH4* → CH3* + H*", "face": "Rh(111)", "about": "Part of a network of reactions for the thermal atomic layer deposition of Rh on itself. The slab was cut from the crystal at rev-vdW-DF2's lattice (a = 3.811 Å), and is 6.6 Å thick, with its lowest 50% of atoms held. In rev-vdW-DF2's tests of this slab with Cl, CO and an adatom, a finer k-mesh than the energies' moved an energy of adsorption by up to 0.01 eV (0.6%), a wider cell (where the site was the same) by 0.04 eV (2.1%), and more held layers by 0.06 eV (3.0%), where the percentages are of those energies' mean size. The clean slab has no moment in rev-vdW-DF2, but r²SCAN+rVV10 has a magnetic state that is 3 meV an atom lower, which isn't used.", "method": "Plane-wave PAW DFT in our DFT code. rev-vdW-DF2 made the structures and vibrations, from starts that learned potentials proposed, and r²SCAN+rVV10, optB88-vdW and RPBE are single points on those structures. optB88-vdW is close kin to rev-vdW-DF2, so their agreement shows little, and RPBE has no dispersion, so it binds large fragments too weakly. A star marks what is adsorbed. Each fragment is alone in its cell on a clean face, where a film that grows is crowded and rough. Energies are electronic, with no zero-point energy unless they say so. The slab is Rh64, with its lowest 32 atoms held, in a cell of 1.01 nm² by 22.5 Å, with a dipole correction. Its k-mesh is 2×2 shifted for structures and 3×3 shifted for energies, which are extrapolated from a Gaussian smearing of 0.2 eV. Each energy had a search for lower electronic states. rev-vdW-DF2's also tested for a magnet, and the other methods have spin only where it found one. Wavenumbers are with the slab held still, so by the reduced mass the stretch of a bond to one of its atoms is too low, by up to about half where that atom is much the lighter. Reactants and products are each at their lowest found, and apart, from runs that aren't among those timed here. Free molecules and solids were relaxed in rev-vdW-DF2 too, in cells and meshes of their own, and each method has one cutoff for them and the slab. Atoms count as bonded within 1.22 times the sum of their covalent radii plus 0.1 Å, and hollows of different stacking aren't told apart.", "search": "The learned potential PET-MAD began 18 scans and 40 guesses with the bonds half made, and refined the lowest, which it also tried at 24 other places. Another learned potential climbed from 32 copies of the lowest tops. DFT tried 1 of the lowest paths, and a lower one may exist. Moves between sites and conformers are taken to be faster than the step. One calculator jumped between all these structures, which is the likely cause of any warning on its trajectory's energy.", "known_errors": ["Against 15 barriers of small molecules on Ru, Rh, Ir and NiAl, derived from measurements (three are those of functionals that match molecular beams, one of them RPBE), the mean absolute error was 0.41 eV (46% of the mean size) in rev-vdW-DF2, 0.50 (55%) in r²SCAN+rVV10, 0.35 (39%) in optB88-vdW and 0.16 (18%) in RPBE. On average rev-vdW-DF2 put the 7 from the gas 0.56 eV (77%) too low, the 5 splittings on the surface 0.29 eV (31%) too low and the 3 recombinations 0.28 eV (22%) too high. In rev-vdW-DF2, 29 differences between them of over 0.2 eV (0.87 on average) were 58% off, and 86% had the right sign. So rev-vdW-DF2 missed our pass mark (0.2 eV and 25%, with differences under 50% off and 85% right in sign). RPBE met it. Trends between faces are barely tested. No measured case had a halogen, a precursor or a large ligand, or was on Mo or a silicide.", "A random 162 steps were searched again on PET-MAD alone, about three times as hard and from another seed. In rev-vdW-DF2 its top was over 0.1 eV lower (about 14% of a typical barrier) in 24, and that much higher in 11. Only 10 of the lower ones were converged saddles that lead to the products, and those were at most 0.5 eV lower.", "As a test of the program alone, VASP made r²SCAN+rVV10 single points on the same structures for 1099 steps of smaller fragments without spin. Its barriers differed from our DFT code's by a mean 0.004 eV (0.6% of their mean size), and by at most 0.03."], "outcome": "The top is a saddle that was converged on DFT's forces, with a negative curvature along its mode. DFT relaxations from its two sides gave the structures before and after it. Those could stop at 0.05 eV/Å, so either may be a shelf and no true minimum.", "top_above_the_reactants_eV": {"rev-vdW-DF2": 0.62, "r²SCAN+rVV10": 0.58, "optB88-vdW": 0.72, "RPBE": 0.92, "range": "0.34 eV, 48% of their mean size (0.14 eV without RPBE)"}, "top_above_the_free_molecule_eV": {"rev-vdW-DF2": 0.47, "r²SCAN+rVV10": 0.37, "optB88-vdW": 0.53, "RPBE": 1.03, "range": "0.66 eV, 110% of their mean size (0.16 eV without RPBE)", "signs": "agree"}, "reaction_energy_eV": {"rev-vdW-DF2": -0.05, "r²SCAN+rVV10": -0.22, "optB88-vdW": 0.15, "RPBE": 0.47, "range": "0.69 eV, 310% of their mean size (0.37 eV without RPBE)", "signs": "differ"}, "rates": {"about": "By transition-state theory, at kT/h over the highest in free energy of the top and the two sides, with no tunnelling, diffusion or count of equivalent paths. Where two fragments meet, a constant is per site, and is to be multiplied by both coverages. The adsorbate's atoms vibrate harmonically on a rigid slab, with imaginary modes and those under 50 cm⁻¹ raised to that, which understates the entropy of what is loosely bound.", "°C": [200, 300, 400], "forward": {"rev-vdW-DF2_zero_point_change_to_the_top_eV": -0.13, "rev-vdW-DF2_prefactor_over_the_top_at_300_°C_per_s": "1.2e+11", "log10_rate_constant_per_s": {"rev-vdW-DF2": [5.9, 6.8, 7.4], "r²SCAN+rVV10": [6.3, 7.1, 7.7], "optB88-vdW": [4.8, 5.9, 6.7], "RPBE": [2.7, 4.1, 5.2], "range": [3.6, 3.0, 2.5], "range_without_RPBE": [1.5, 1.2, 1.0]}}, "backward": {"rev-vdW-DF2_zero_point_change_to_the_top_eV": 0.04, "rev-vdW-DF2_prefactor_over_the_top_at_300_°C_per_s": "1.7e+14", "log10_rate_constant_per_s": {"rev-vdW-DF2": [6.6, 8.0, 9.0], "r²SCAN+rVV10": [5.3, 6.9, 8.1], "optB88-vdW": [7.7, 8.9, 9.8], "RPBE": [9.0, 10.0, 10.7], "range": [3.7, 3.1, 2.6], "range_without_RPBE": [2.4, 2.0, 1.7]}}, "from_the_gas": {"about": "Of an ideal gas that is trapped at every collision, and then either leaves or takes this step, on 15 sites a nm².", "collisions_per_site_and_s_at_10_Pa": [20000.0, 18000.0, 17000.0], "log10_chance_per_collision": {"rev-vdW-DF2": [-5.4, -4.5, -3.9], "r²SCAN+rVV10": [-4.2, -3.6, -3.1], "optB88-vdW": [-5.9, -5.0, -4.3], "RPBE": [-11.3, -9.4, -8.1], "range": [7.1, 5.8, 5.0], "range_without_RPBE": [1.7, 1.4, 1.2]}}}, "in_rev-vdW-DF2": {"apart": {"CH4*": "no bond to the slab", "CH3*": "C to 3 Rh", "H*": "H to 3 Rh"}, "along_the_path": {"before": {"eV_against_the_top_on_the_structures_mesh": -0.59, "parting_C1–H3_Å": 1.11, "bonded": "no bond to the slab"}, "top": {"eV_against_the_top_on_the_structures_mesh": 0.0, "parting_C1–H3_Å": 1.55, "bonded": "C to 1 Rh; H to 1 Rh"}, "after": {"eV_against_the_top_on_the_structures_mesh": -0.59, "parting_C1–H3_Å": 2.87, "bonded": "C to 2 Rh; H to 3 Rh; H to 1 Rh"}}, "at_the_top": {"bonds_to_the_slab_Å": {"C1–Rh(s)": [2.21], "H3–Rh(s)": [1.65]}, "own_bonds_Å": {"C1–H2": 1.1, "C1–H4": 1.1, "C1–H5": 1.09}, "bader_charge_e": -0.01, "bader_charges_e": {"C1": -0.16, "H2": 0.04, "H3": 0.03, "H4": 0.05, "H5": 0.04}, "work_function_eV": {"clean": 5.43, "with_it": 5.06}, "d_band_centre_of_the_bonded_atoms_when_clean_eV": -1.77, "largest_move_of_a_slab_atom_Å": 0.16, "wavenumbers_cm-1": "901i 47 100 118 200 411 762 817 1171 1370 1394 1710 2944 3021 3064", "structure_Å": "C1 0.00 0.00 2.37; H2 0.75 0.51 2.99; H3 1.14 0.15 1.33; H4 -0.96 0.52 2.48; H5 -0.07 -1.06 2.65; Rh(s) -0.01 0.02 0.15"}}, "notes": ["In RPBE the reactant lies above the free molecule at this structure, so that method's rates here mean little.", "No barrier was sought between the gas and its adsorbed state."], "run_times": ["a search for a fragment's poses with the learned potential PET-MAD (69 atoms): 52 s on 16 vCPUs (AMD EPYC).", "a search for a step's saddles with the learned potential PET-MAD (69 atoms): 253 s on 16 vCPUs (AMD EPYC).", "rev-vdW-DF2 search for a saddle and its ends in our DFT code, with the learned potential PET-MAD choosing the steps (69 atoms): 395 s on 16 vCPUs (AMD EPYC).", "rev-vdW-DF2 relaxation of a slab in our DFT code (64 atoms): 27 s on 16 vCPUs (AMD EPYC).", "rev-vdW-DF2 single point on a slab in our DFT code, with a search for lower electronic states, 3 runs (64 to 69 atoms): 21 to 254 s each on 16 vCPUs (AMD EPYC).", "r²SCAN+rVV10 single point on a slab in our DFT code, with a search for lower electronic states, 2 runs (64 to 69 atoms): 103 to 111 s each on 16 vCPUs (AMD EPYC).", "optB88-vdW single point on a slab in our DFT code, with a search for lower electronic states, 2 runs (64 to 69 atoms): 43 to 46 s each on 16 vCPUs (AMD EPYC).", "RPBE single point on a slab in our DFT code, with a search for lower electronic states, 2 runs (64 to 69 atoms): 26 to 42 s each on 16 vCPUs (AMD EPYC).", "searches for saddles and their ends with a learned potential, and not DFT (69 atoms): 13 s on one shared H100.", "rev-vdW-DF2 force constants of an adsorbate by finite differences in our DFT code (69 atoms): 307 s on 16 vCPUs (AMD EPYC)."]}